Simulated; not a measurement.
{"formula": "BaRhBiAs", "space_group": "P4/nmm", "property": "magnetic ground state among collinear orders", "method": {"name": "r²SCAN+rVV10", "program": "dft", "known_error": "On metals with no moment on V to Ni or in an f shell in our tests, it told rightly whether a magnet has a net moment or is an antiferromagnet in 4 of 7, gave moments to 7 of 18 that have no magnetic order, and made weak magnets' moments several times too large. Its competing phases and elements may have used any of our builds. Put on one zero, their energies agreed within 0.13 meV per atom in nine of ten, but about one magnetic run in fifty ended in another state."}, "notes": ["The moments are spins alone, and a site's is that within a sphere whose radius is about 0.4 of its atom's shortest bond.", "The values with spin–orbit coupling rest on a further run, with no atom moved and the spins started along c. All the others leave it out.", "The polarisation is averaged over about 0.1 eV.", "The magnetic orders were compared without spin–orbit coupling, which is strong on Rh, and can change which is lowest."], "caution": "Some of these results are doubtful; see the notes after them.", "structure": {"origin_choice": 2, "cell": {"a": 4.365, "c": 11.509}, "sites": [["Ba", "2c", 0.25, 0.25, 0.2427], ["Rh", "2a", 0.75, 0.25, 0], ["Bi", "2b", 0.75, 0.25, 0.5], ["As", "2c", 0.25, 0.25, 0.8962]], "relaxed_in": "r²SCAN+rVV10", "starting_structure": "a calculated one from the Alexandria database"}, "values": {"magnetic_order": "ferromagnetic", "kind_of_order_is_decided_in_this_method": false, "net_moment_μB_per_formula_unit": 0.49, "magnetisation_T": 0.052, "site_moments_μB": {"Rh": 0.39, "As": 0.03}, "spin_polarisation_at_fermi_level_percent": 8, "with_spin_orbit": {"sizes_of_spin_moments_μB": {"Rh": 0.45}, "net_spin_moment_μB_per_formula_unit": 0.61}, "without_it_on_the_same_k_points": {"sizes_of_spin_moments_μB": {"Rh": 0.46}, "net_spin_moment_μB_per_formula_unit": 0.61}, "list_of_orders": [{"order": "spins opposed in all of the Rh–Rh pairs at 11.51 Å", "energy_meV_per_magnetic_atom": -0.9}, {"order": "parallel spins", "energy_meV_per_magnetic_atom": 0}, {"order": "no moments", "energy_meV_per_magnetic_atom": 11.4}]}, "ground_state": {"method": "r²SCAN+rVV10", "program": "dft", "energy_above_hull_meV_per_atom": 87}, "notes_on_the_results": {"notes": ["By their coarse meshes of k-points, the list's energies can be several meV off.", "The magnetic order is undecided, since the lowest states are too close to rank with confidence. One of them has opposed spins and no net moment, and the values are for another. DFT often gives a metal weak moments that the real one lacks, so this one's may not be real.", "This is the lowest state found from nine collinear starts. The list's distances and energies, per Rh, are from rougher runs with fewer k-points, on the structure relaxed from parallel spins. With the full k-points, and relaxed only where that promised a gain, the best other state lies within 0.1 meV per Rh of it.", "Spin–orbit coupling takes the ground state's density of states at the Fermi level from 0.62 to 0.76 per eV per atom."]}}